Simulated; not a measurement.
{"formula": "Zr2Ti5Co2Pd", "space_group": "P4/mbm", "property": "relaxed structure and formation energy", "method": {"name": "r²SCAN", "program": "dft", "known_error": "On alloys and other crystals with few anions or none in our tests, it missed measured formation enthalpies by 0.05 eV per atom and volumes by 1.5% on average. Its competing phases and elements may have used any of our builds. Put on one zero, their energies agreed within 0.13 meV per atom in nine of ten, but about one magnetic run in fifty ended in another state."}, "notes": ["A learned potential took the relaxation's first steps, and DFT finished it. No distortion of lower symmetry was looked for, except any that an order of spins or orbitals brings, so the crystal may be unstable against one.", "The hull is built from a list of measured and predicted phases of these elements, in the same method. Most of those were relaxed by a learned potential and then loosely by DFT, which in a few left the potential's cell as it was.", "In our tests the cohesive energies of 22 transition metals missed by 0.4 eV per atom on average, and a compound carries its elements' errors in proportion.", "The states at the Fermi level are averaged over about 0.1 eV.", "A label such as Ti1 counts that element's sites, in the structure's order.", "Our list of phases has no other structure of this formula, so none was compared.", "r²SCAN puts the magnetic metals Cr, Fe and Co too low in energy beside many of their compounds, so one that has been made can seem unstable, most of all where that element is among its competing phases. In our tests, the formation energies of CoSb, Co₂P, Zr₂Co, HfCo₂, FeGe, FeSi and Cr₃Si lay about 0.1 to 0.2 eV per atom above measured ones, but those of Pt's alloys with Cr or Fe (CrPt₃, FePt, FePt₃ and Fe₃Pt) lay about as far below."], "structure": {"cell": {"a": 10.371, "c": 3.094}, "sites": [["Zr", "4g", 0.1765, 0.6765, 0], ["Ti", "2c", 0, 0.5, 0.5], ["Ti", "8j", 0.0605, 0.2089, 0.5], ["Co", "4g", 0.3716, 0.8716, 0], ["Pd", "2a", 0, 0, 0]], "relaxed_in": "r²SCAN", "before_relaxation": {"source": "a calculated one from the Alexandria database", "space_group": "P4/mbm", "cell": {"a": 10.426, "c": 3.093}, "sites": [["Zr", "4g", 0.1763, 0.6763, 0], ["Ti", "2c", 0, 0.5, 0.5], ["Ti", "8j", 0.0593, 0.2085, 0.5], ["Co", "4g", 0.3715, 0.8715, 0], ["Pd", "2a", 0, 0, 0]]}}, "values": {"formation_energy_eV_per_atom": -0.259, "energy_above_hull_meV_per_atom": 52, "cohesive_energy_eV_per_atom": 5.09, "band_gap_eV": 0.0, "states_at_fermi_level_per_eV_per_atom": 1.06, "unenhanced_sommerfeld_coefficient_mJ_per_K2_per_mol_of_atoms": 2.5, "density_g_per_cm3": 6.45, "volume_Å3_per_atom": 16.64, "magnetic_order": "none", "dimensions_of_bonding": 3, "is_polar": false, "nearest_neighbours_Å": {"Ti–Co": 2.4, "Ti–Pd": 2.73, "Zr–Co": 2.86}, "neighbours": {"Zr": "3 Co (1 at 2.86 and 2 at 3.20 Å), 10 Ti (2 at 3.02, 4 at 3.14 and 4 at 3.15 Å) and 2 Zr at 3.09 Å", "Ti1": "4 Co at 2.44 Å, 4 Zr at 3.02 Å and 6 Ti (4 at 3.08 and 2 at 3.09 Å)", "Ti2": "2 Co at 2.40 Å (80° apart), 2 Pd at 2.73 Å, 5 Ti (1 at 3.08, 2 at 3.09 and 2 at 3.19 Å) and 4 Zr (2 at 3.14 and 2 at 3.15 Å)", "Co": "6 Ti (4 at 2.40 and 2 at 2.44 Å), 3 Zr (1 at 2.86 and 2 at 3.20 Å) and 2 Co at 3.09 Å", "Pd": "8 Ti at 2.73 Å and 2 Pd at 3.09 Å"}, "shortest_distances_of_other_pairs_Å": {"Zr–Pd": 3.82}, "lowest_mixture_of_other_formulas": [{"formula": "TiCo", "space_group": "Pm-3m", "share_of_atoms": 0.4, "formation_energy_eV_per_atom": -0.408, "structure_is_from": "the Materials Project"}, {"formula": "Zr2Pd", "space_group": "I4/mmm", "share_of_atoms": 0.3, "formation_energy_eV_per_atom": -0.49, "structure_is_from": "the Materials Project"}, {"formula": "Ti", "share_of_atoms": 0.3}], "energy_above_that_mixture_meV_per_atom": 52}, "notes_on_the_results": {"notes": ["The formation energy is relative to ω-Zr (lower in r²SCAN than its usual form), ω-Ti (lower in r²SCAN than its usual form), ferromagnetic fcc Co (lower in r²SCAN than its usual form) and fcc Pd (ferromagnetic in r²SCAN, unlike the real metal; the moments lower that metal by about 10 meV per Pd atom).", "No lower state came from starting with parallel or opposed spins."]}, "run_times": {"relaxation_and_ground_state": ["The learned potential PET-OMat, first guess at the structure, which DFT may not use (20 atoms): 9 s on 4 vCPUs (AMD EPYC).", "r²SCAN single point, 2 runs (20 atoms): 24 s (144 k-points, light settings) and 95 s (32 k-points, spin-polarised) on 4 vCPUs (Intel Xeon).", "r²SCAN single point, 15 runs: from 11 s (20 atoms, 144 k-points, spin-polarised, light settings) to 2.2 min (40 atoms, 72 k-points, spin-polarised, light settings) on 16 vCPUs, summing to 12 min.", "r²SCAN relaxation, 2 runs (20 atoms): 23 s (108 k-points, 5 steps) and 42 s (256 k-points, 4 steps) on 16 vCPUs (Intel Xeon).", "r²SCAN single point with band energies (20 atoms, 144 k-points, bands at 102 k-points): 39 s on 16 vCPUs (Intel Xeon).", "Together these used 3.7 vCPU-hours."]}}